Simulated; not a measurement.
{"formula": "AgNpCl6", "space_group": "R-3", "property": "relaxed structure and formation energy", "method": {"name": "r²SCAN+rVV10", "program": "dft", "known_error": "On compounds of Pa to Cm in our tests, with or without rVV10, it missed over 50 measured formation enthalpies by 0.07 to 0.08 eV per atom and 147 volumes by 2.2% on average."}, "notes": ["A learned potential took the relaxation's first steps, and DFT finished it. No distortion of lower symmetry was looked for, except any that an order of spins or orbitals brings, so the crystal may be unstable against one.", "The values with spin–orbit coupling rest on a further run, with no atom moved and the spins started along c. All the others leave it out. With Pa to Cm we haven't tested the coupling's effect on the formation energy against measurement, and it can differ much between functionals and between programs.", "The hull is built from a list of measured and predicted phases of these elements, in the same method. Most of those were relaxed by a learned potential and then loosely by DFT, which in a few left the potential's cell as it was.", "In our tests the cohesive energies of 22 transition metals missed by 0.4 eV per atom on average, and a compound carries its elements' errors in proportion.", "In our tests the cohesive energies of Th to Cm missed by up to 1 eV per atom.", "The formation energy is relative to fcc Ag, α-Np and Cl₂ molecules.", "Our list of phases has no other structure of this formula, so none was compared.", "A partly filled 5f shell has several states in r²SCAN, and a calculation can end in one that is up to 0.1 eV per atom above the lowest, with another gap and another ranking of the magnetic orders.", "The moments on neptunium are the spins alone, without the orbital moment, which opposes the spin and is usually as large or larger. The real moments on neptunium, and their order, may be quite different, or they may vanish.", "Neptunium has no stable isotope, so this crystal is radioactive.", "Its two gaps alone don't show whether spin–orbit coupling has inverted the bands.", "With spin–orbit coupling a gap in r²SCAN+rVV10 is usually too narrow, unless the bands are inverted, so it needn't be nearer the real one than the gap without.", "r²SCAN+rVV10 can choose the wrong magnetic order, or give one to a crystal that really has none."], "caution": "Some of these results are doubtful; see the notes after them.", "values": {"formation_energy_eV_per_atom": -1.578, "energy_above_hull_meV_per_atom": 7, "cohesive_energy_eV_per_atom": 3.57, "band_gap_eV": 0.56, "gap_is_direct": false, "least_direct_gap_eV": 0.58, "density_g_per_cm3": 4.41, "volume_Å3_per_atom": 26.25, "magnetic_order": "ferromagnetic", "kind_of_order_is_decided_in_this_method": false, "net_moment_μB_per_formula_unit": 2.0, "formation_energy_with_spin_orbit_eV_per_atom": -1.586, "band_gap_with_spin_orbit_eV": 0.35, "dimensions_of_bonding": 3, "is_polar": false, "nearest_neighbours_Å": {"Np–Cl": 2.53, "Ag–Cl": 2.68}, "neighbours": {"Ag": "6 Cl at 2.68 Å [AgCl₆ octahedron]", "Np": "6 Cl at 2.53 Å [NpCl₆ octahedron]", "Cl": "1 Np at 2.53 Å and 1 Ag at 2.68 Å"}, "lowest_mixture_of_other_formulas": [{"formula": "NpCl4", "space_group": "I4_1/a", "share_of_atoms": 0.521, "formation_energy_eV_per_atom": -2.186, "structure_is_by_analogy": true}, {"formula": "Ag3Cl5", "space_group": "C2/m", "share_of_atoms": 0.333, "formation_energy_eV_per_atom": -0.621, "structure_is_by_analogy": true}, {"formula": "NpCl6", "space_group": "P-3m1", "share_of_atoms": 0.146, "formation_energy_eV_per_atom": -1.637, "structure_is_by_analogy": true}], "energy_above_that_mixture_meV_per_atom": 7}, "structure": {"cell": {"a": 6.361, "c": 17.981}, "sites": [["Ag", "3a", 0, 0, 0], ["Np", "3b", 0, 0, 0.5], ["Cl", "18f", -0.0104, 0.3172, 0.5823]], "relaxed_in": "r²SCAN+rVV10", "before_relaxation": {"source": "a calculated one from the Open Quantum Materials Database", "space_group": "R-3", "cell": {"a": 6.632, "c": 18.057}, "sites": [["Ag", "3a", 0, 0, 0], ["Np", "3b", 0, 0, 0.5], ["Cl", "18f", 0.0122, 0.3173, 0.5809]]}}, "notes_on_the_results": {"notes": ["Through its 6 Cl, Ag shares corners with 6 Np. Through its 6 Cl, Np shares corners with 6 Ag.", "The NpCl₄ in the mixture lies 5 meV per atom below a measured form, which is in space group I4_1/amd (COD 4031207).", "The magnetic order is undecided, since the lowest states are too close to rank with confidence.", "The gap depends on the order: in r²SCAN+rVV10 and on the same k-points, another state, with opposed spins and no net moment, has a gap that is 0.10 eV wider.", "The band gap is indirect, from the zone-boundary point k = (0.5, 0, 0.5) to a point near k = (0.34, 0.08, 0.74). At their nearest, the two edges' k-points lie 0.18 Å⁻¹ apart. Both edges of the gap belong to the majority spin. The least direct gap within one spin lies at the zone-boundary point k = (0.5, 0, 0.5). r²SCAN puts the filled 5f levels of neptunium too high and the empty ones too low, so the real gap may be much wider than r²SCAN's, as it was by 1.5 to 2 eV in our tests of three dioxides. Here k is in the reciprocal axes of the conventional cell.", "A run with spin–orbit coupling can settle in several states, so it was started both afresh and from the saved density of a run without the coupling. The start from the density gives the values with the coupling, since it ended 101 meV per Np atom below the fresh start, which had no gap, or one under 0.05 eV. These starts can't rule out a still lower state. Each run that read the density was on the DFT code, and its time includes a repeat of the run that saved it."]}, "run_times": {"relaxation_and_ground_state": ["The learned potential PET-OMat, first guess at the structure, which DFT may not use (8 atoms): 9 s on 4 vCPUs (AMD EPYC).", "r²SCAN+rVV10 single point, 4 runs: from 21 s (8 atoms, 4×4×4 k-mesh, light settings) to 40 s (16 atoms, 32 k-points, spin-polarised, light settings) on 4 vCPUs (Intel Xeon), summing to 2.1 min.", "r²SCAN+rVV10 single point, 4 runs (spin-polarised): from 24 s (16 atoms, 32 k-points, light settings) to 1.9 min (16 atoms, 108 k-points) on 16 vCPUs (Intel Xeon), summing to 3.2 min.", "r²SCAN+rVV10 relaxation (8 atoms, 98 k-points, spin-polarised, 8 steps): 98 s on 16 vCPUs (Intel Xeon).", "r²SCAN+rVV10 single point with band energies, 3 runs (8 atoms, 6×6×6 k-mesh, spin-polarised): from 34 s (bands at 113 k-points) to 37 s (bands at 22 k-points) on 16 vCPUs (Intel Xeon), summing to 1.8 min.", "r²SCAN+rVV10 single point with band energies (8 atoms, 4×4×4 k-mesh, bands at 15 k-points, spin-polarised): 42 s on 4 vCPUs (Intel Xeon).", "r²SCAN+rVV10+SOC single point with band energies (8 atoms, 4×4×4 k-mesh, bands at 15 k-points): 12 min on 16 vCPUs (Intel Xeon).", "r²SCAN+rVV10+SOC single point with band energies, 2 runs (8 atoms, 4×4×4 k-mesh): 3.7 min (bands at 15 k-points) and 9.4 min (with a search for the band edges over many further k-points) on 4 vCPUs (Intel Xeon).", "Together these used 6.1 vCPU-hours."]}}